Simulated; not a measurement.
{"formula": "BaCuCoF6", "space_group": "C2", "property": "dielectric response", "method": {"name": "r²SCAN+U (U = 2.3 eV on Co) finite displacements for the vibrations and the Born charges, by forces and Berry phases, and HSE06 perturbation theory for the electronic permittivity, at 0 K, in its magnetic order", "program": "dft", "known_error": "In our tests of this method on magnetic insulators in which HSE06 gave a value, most of them with a U, the electronic permittivity was typically 5% from the measured one (12 crystals, whose mean errors reached 10%), and the static one typically 7% (15, many measured at room temperature, whose mean errors reached 21%)."}, "notes": ["Perturbation theory here doesn't take r²SCAN with spin, so the electronic permittivity is HSE06's, on the same structure.", "The indices and the reflectance, at normal incidence, hold well below the gap and above the vibrations, and the polarisability is by Clausius and Mossotti's relation. A single permittivity is a mean over directions, and the single index and the reflectance follow from the mean electronic permittivity. The principal indices are listed lowest first, and the birefringence is their spread.", "Tensors have x along a and y in the plane of a and b, and a Born tensor is that of the atom at its site's listed position, with a row for each direction of the field. An element's sites are numbered in the structure's order.", "The listed frequencies are harmonic, at Γ and transverse, with each degenerate set given once. Stability away from Γ wasn't calculated.", "The static permittivity is for a cell that keeps its shape, so it leaves out any part from a piezoelectric strain.", "The remaining notes are on the crystal's structure and ground state.", "r²SCAN+U can choose the wrong magnetic order, or give one to a crystal that really has none."], "caution": "The crystal's structure or ground state is in some doubt; see the notes after the results.", "values": {"static_permittivity": 7.8, "electronic_permittivity": 2.2, "ionic_permittivity": 5.6, "refractive_index": 1.48, "principal_refractive_indices": [1.463, 1.49, 1.497], "birefringence": 0.034, "reflectance_below_the_gap": 0.038, "electronic_polarisability_Å3_per_formula_unit": 9.57, "static_permittivity_tensor": [[7.15, 0, -0.05], [0, 7.69, 0], [-0.05, 0, 8.56]], "electronic_permittivity_tensor": [[2.2, 0, 0.04], [0, 2.24, 0], [0.04, 0, 2.16]], "born_charges_e": [{"site": "Ba", "mean": 2.67, "tensor": [[2.41, 0, 0.08], [0, 2.58, 0], [0, 0, 3.03]]}, {"site": "Cu", "mean": 2.0, "tensor": [[2.06, 0, 0.2], [0, 2.24, 0], [0.17, 0, 1.69]]}, {"site": "Co", "mean": 2.11, "tensor": [[2.21, 0, 0.01], [0, 2.24, 0], [0.12, 0, 1.88]]}, {"site": "F1", "mean": -1.11, "tensor": [[-0.97, 0.11, -0.4], [0.08, -1.3, 0.13], [-0.44, 0.1, -1.06]]}, {"site": "F2", "mean": -1.19, "tensor": [[-1.17, 0.03, 0.12], [0.02, -1.19, 0.37], [0.11, 0.39, -1.21]]}, {"site": "F3", "mean": -1.09, "tensor": [[-1.2, -0.18, 0.13], [-0.13, -1.04, -0.4], [0.18, -0.38, -1.04]]}], "infrared_active_frequencies_cm-1": [72, 90, 95, 106, 107, 144, 158, 165, 177, 198, 200, 210, 242, 251, 275, 291, 306, 349, 362, 390, 421, 446, 446, 474], "permittivity_that_each_adds": [1.48, 1.17, 0.19, 0.04, 0.24, 0.13, 0.1, 0.56, 0.3, 0.01, 0.1, 0.03, 0.0, 0.15, 0.07, 0.06, 0.02, 0.19, 0.3, 0.22, 0.02, 0.14, 0.05, 0.04], "other_optical_frequencies_cm-1": [], "highest_polar_longitudinal_frequency_cm-1": 519}, "structure": {"cell": {"a": 5.585, "b": 8.995, "c": 5.589, "beta": 92.92}, "sites": [["Ba", "2a", 0, 0, 0], ["Cu", "2b", 0, 0.6809, 0.5], ["Co", "2b", 0, 0.3393, 0.5], ["F", "4c", 0.138, 0.5218, 0.688], ["F", "4c", 0.1752, 0.2085, 0.7382], ["F", "4c", 0.1843, 0.8271, 0.6789]], "relaxed_in": "r²SCAN+U (U = 2.3 eV on Co)", "starting_structure": "a calculated one from the Alexandria database"}, "ground_state": {"method": "r²SCAN+U", "program": "dft", "energy_above_hull_meV_per_atom": 41, "magnetic_order": "antiferromagnetic"}, "notes_on_the_results": {"notes": ["Of the 5.60 that the ions add to the mean permittivity, 1.48 comes from the vibration at 72 cm⁻¹ (kinetic energy 65% F and 32% Ba), 1.17 from that at 90 cm⁻¹ (55% Ba and 33% F) and 0.56 from that at 165 cm⁻¹ (60% F and 35% Cu). The polar vibrations' mean frequency, weighted by what each adds and taken over inverse squares, is 103 cm⁻¹.", "The lowest optical vibration's kinetic energy is 65% F and 32% Ba, and the highest one's 92% F.", "A comparison in PBEsol, with a U of 3.32 eV on Co and 7 eV on Cu, on the crystal relaxed again, gave no result. One of its runs stopped before its end. That relaxation, and any run in PBEsol with phonons or Berry phases, count in this record's times, but not in its values.", "The remaining notes are on the crystal's structure and ground state.", "The crystal has moments on Cu, which has no U, and in our tests on such compounds the gap in r²SCAN+U was typically a third of HSE06's."]}, "run_times": {"this_property": ["r²SCAN+U finite-difference Γ-point phonons with their ground state (18 atoms, 60 k-points, spin-polarised): 8.0 min on 16 vCPUs (AMD EPYC).", "r²SCAN+U single point with Berry-phase polarisation, 28 runs (18 atoms, 96 k-points, spin-polarised): 11 s to 1.8 min each on 16 vCPUs, summing to 25 min.", "HSE06 single point (18 atoms, 24 k-points, spin-polarised): 4.3 min on 16 vCPUs (AMD EPYC).", "HSE06 DFPT permittivity and Born charges with their ground state (18 atoms, 24 k-points, further k-points of its own for the field's response, spin-polarised): 3.6 min on 32 vCPUs (Intel Xeon).", "PBEsol+U single point, 4 runs (18 atoms, spin-polarised): from 13 s (24 k-points, light settings) to 20 s (32 k-points) on 4 vCPUs (AMD EPYC), summing to 62 s.", "PBEsol+U single point (18 atoms, 147 k-points, spin-polarised): 19 s on 16 vCPUs (AMD EPYC).", "PBEsol+U search for the lowest filling of the orbitals, 2 runs (18 atoms, 12 k-points, spin-polarised, light settings): 11 s to 1.8 min each on 4 vCPUs (AMD EPYC).", "PBEsol+U relaxation (18 atoms, 32 k-points, spin-polarised, 6 steps): 15 s on 16 vCPUs (AMD EPYC).", "PBEsol+U single point with band energies, 2 runs (18 atoms, 147 k-points, spin-polarised): 30 s (bands at 46 k-points) and 43 s (bands at 90 k-points) on 16 vCPUs (AMD EPYC).", "PBEsol+U DFPT Γ-point phonons, permittivity and Born charges with their ground state, unfinished (18 atoms, 72 k-points, spin-polarised): 75 min on 16 vCPUs (AMD EPYC).", "Together these used 33 vCPU-hours."]}}